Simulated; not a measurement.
{"formula": "SrO", "space_group": "Fm-3m", "property": "the electronic and static permittivities, Born charges and optical vibrations at Γ", "method": {"name": "the dielectric response, starting from the crystal as relaxed in RPBE", "program": "our DFT code", "run_in": "RPBE", "as_run": ["Our DFT code calculated the response to a field and the vibrations at Γ by perturbation theory in RPBE, for the relaxed crystal."], "by_quantity": ["birefringence: RPBE, of the electrons alone, at long wavelengths; in size", "refractive index: RPBE, of the electrons alone, at long wavelengths"], "in_general": "Perturbation theory gives the electronic permittivity and, except in most magnets, the Born charges. Where it can't take the ground state's functional, another stands in. Harmonic vibrations give the ions' part. Against measurements, r²SCAN's electronic permittivity was typically 5% off (HSE06's 2%), at worst 31% high or 66% low, and the top frequency 3%. Across 120 crystals, r²SCAN's static permittivity was typically 4% off below 20, and 21% above. Our DFT code gives the electrons' response and force constants. A repeat uses VASP. Our own scripts take slopes where runs give only forces or Berry phases, impose symmetry and sum rules, find the modes, and apply Gonze and Lee's formulas."}, "notes": ["Our DFT code calculated the response to a field and the vibrations at Γ by perturbation theory in RPBE, for the relaxed crystal."], "structure": {"cell": {"a": 5.257}, "sites": [["Sr", "4a", 0, 0, 0], ["O", "4b", 0.5, 0.5, 0.5]], "relaxed_in": "RPBE", "starting_structure": "a measured one from the Crystallography Open Database"}, "values": {"electronic_permittivity": 3.74, "static_permittivity": 23.6, "refractive_index": 1.933, "birefringence": 0, "lowest_optical_vibration_at_Γ_in_cm⁻¹": 172, "highest_vibration_at_Γ_without_the_longitudinal_shift_in_cm⁻¹": 172, "highest_vibration_at_Γ_with_the_longitudinal_shift_in_cm⁻¹": 433}, "notes_on_the_results": {"notes": ["Electronic permittivity ε∞, with the ions held: 3.74. Well below the gap and above the vibrations, the mean gives a refractive index of 1.933.", "Born charges in e, as means over directions: Sr +2.43, O −2.43.", "Static permittivity, with the ions free and the cell held: 23.6. The ions' part comes from the vibration at 172 cm⁻¹, whose kinetic energy is 85% O and 15% Sr.", "Optical vibrations at Γ, without the longitudinal shift, in cm⁻¹: 172* (×3). Those marked * are infrared-active. With the field that a long polar wave brings, the highest frequency in any direction is 433 cm⁻¹."]}, "run_times": {"this_calculation": ["Our DFT code, RPBE DFPT Γ-point phonons, permittivity and Born charges with their ground state (2 atoms, 6×6×6 k-mesh, 6×6×6 k-mesh for the field's response in a reduced basis): 8 s on 4 vCPUs (Intel Xeon)."]}}